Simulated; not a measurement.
{"formula": "MgMnPt2", "space_group": "Cmmm", "property": "plasma frequency and Fermi velocity", "method": {"name": "r²SCAN", "program": "The DFT code and BoltzTraP2 26.3.1", "known_error": "In our tests on 28 metals, its plasma frequencies missed the measured ones by 13% in the median and were mostly too high, most of all in the magnets Fe and FeSn, at 1.7 and 2.6 times the measured."}, "notes": ["BoltzTraP2 interpolated the bands from 285 irreducible k-points. The sums over the Fermi surface are at 300 K, without spin–orbit coupling. The plasma frequency is Drude's, unscreened. All electrons are taken to have one mean free path λ, which isn't calculated. Correlations that make electrons heavier are left out.", "These are the figures of the magnetic order that is given, and can change much with that order.", "The remaining notes are on the crystal's structure and ground state.", "r²SCAN can give a metal moments that are too large, or that the real one lacks, and can choose the wrong order."], "structure": {"cell": {"a": 5.848, "b": 7.092, "c": 2.914}, "sites": [["Mg", "2a", 0, 0, 0], ["Mn", "2b", 0.5, 0, 0], ["Pt", "4f", 0.25, 0.25, 0.5]], "relaxed_in": "r²SCAN", "starting_structure": "a calculated one from the Alexandria database"}, "values": {"plasma_frequency_eV": 5.55, "rms_fermi_velocity_1e5_m_per_s": 8.31, "resistivity_times_mean_free_path_1e-16_ohm_m2": 13.9, "lowest_plasma_frequency_eV": 4.75, "highest_plasma_frequency_eV": 6.57, "resistivity_times_mean_free_path_along_best_axis_1e-16_ohm_m2": 10.2, "resistivity_times_mean_free_path_along_worst_axis_1e-16_ohm_m2": 18.9}, "ground_state": {"method": "r²SCAN", "program": "dft", "energy_above_hull_meV_per_atom": 20, "magnetic_order": "antiferromagnetic"}, "notes_on_the_results": {"notes": ["The plasma frequency is 6.57 eV along b, 5.17 along a and 4.75 along c, with a root mean square of 5.55. On their own k-mesh, these sums have 0.26 states per eV and atom at the Fermi level.", "The resistivity times λ is 10.2 × 10⁻¹⁶ Ω m² along b, 15.6 along a and 18.9 along c, with a harmonic mean of 13.9."]}, "run_times": {"this_property": ["r²SCAN single point with band energies, 3 runs (8 atoms, 810 k-points, spin-polarised): from 21 s (bands at 285 k-points) to 42 s (bands at 320 k-points) on 16 vCPUs (Intel Xeon), summing to 99 s.", "BoltzTraP2, band interpolation and Boltzmann transport, 2 runs (8 atoms, 10 bands): 20 s (111 irreducible k-points) and 22 s (285 irreducible k-points) on 4 vCPUs (AMD EPYC).", "Together these used 29 vCPU-minutes."]}}